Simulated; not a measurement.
{"material": "amorphous Si₅₅Al₄₅ oxynitride with 38% N", "family": "silicate glasses and oxynitrides", "design": {"base": "Al", "second": "Si", "second_percent": 55, "third": null, "third_percent": 0, "fourth": null, "fourth_percent": 0, "nitrogen": 38}, "nominal_atomic_percent": {"Al": 18.06, "N": 22.75, "O": 37.12, "Si": 22.07}, "method": "One cell of this glass, which learned potentials quenched from the melt and DFT then relaxed. One cell's values scatter about the glass's. Springs kept the hot anions from pairing. So fast a quench leaves more disorder than a real glass has, and the composition may really crystallise or unmix. VASP then calculated the cells in r²SCAN+rVV10 at one k-point, without spin. A cell counts as relaxed if no force is over 0.15 eV/Å. A learned potential proposes how the ions follow a strain or a field, and directions in which it slides are pinned. That can leave one cell's modulus a fifth too high. The moduli are Voigt's averages, an upper bound. Neighbours are counted within 1.32 times the cation's usual distance to its three nearest anions, and their means are over the cations. The mean bond length averages each kind of bond's median. The formation energy is from the elements' crystals and molecules, whose runs had their own cutoff and k-meshes, with no correction. The electrons' responses are plain r²SCAN's. The spectrum is of independent electrons on a finer mesh, with the empty bands raised by HSE06's shift. Tauc's line is fitted where α is 30,000 to 200,000 per cm, and no gap is given where it ends well below the cells' lowest transitions. The index is at 633 nm, from ε∞ in a finite field, with that spectrum's dispersion.", "check_against_measurements": {"summary": "Against measurements on dense films and bulk glasses of oxides and oxynitrides, this method's mean error, and its root-mean-square error in a change, were: density 1% low and 5% (45 cases); Young's modulus 18% low and 21% (29 cases); index 1% high and 3% (34 cases); dielectric constant κ 3% low and 37% (76 cases); Tauc gap 13% low and 23% (31 cases, and 1 with no value). Over amorphous materials of all sorts, they were 1% high and 2% for 50 bond lengths, and 1% high and 13% for 53 coordination numbers. No formation energy or thermal conductivity was compared.", "properties": {"density": {"bar": "met", "least_change_taken_as_resolved": "12%"}, "Young's modulus": {"bar": "missed, with an error in a change of 21% (23% among films), against a bar of 11% and 64% for predicting no change", "least_change_taken_as_resolved": "26%"}, "refractive index": {"bar": "missed, with an error in a change of 4.1% among films, against a bar of 3.5% and 19% for predicting no change", "least_change_taken_as_resolved": "7%"}, "dielectric constant κ": {"bar": "missed, with an error in a change of 37% (45% among films), against a bar of 15% and 90% for predicting no change", "least_change_taken_as_resolved": "57%"}, "Tauc gap": {"bar": "missed, with an error in a change of 23%, against a bar of 9% and 39% for predicting no change", "least_change_taken_as_resolved": "26%"}, "mean bond length": {"bar": "missed, with an error in a change of 2.7% among films, against a bar of 2% and 22% for predicting no change", "least_change_taken_as_resolved": "4%"}, "mean coordination number": {"bar": "missed, with an error in a change of 13% (15% among films), against a bar of 10% and 69% for predicting no change", "least_change_taken_as_resolved": "17%"}}}, "atoms_in_the_cell": {"Al": 19, "N": 23, "O": 38, "Si": 22}, "density_g_per_cm3": 2.925, "youngs_modulus_gpa": 163.949, "mean_coordination": 4.146, "mean_bond_length_angstrom": 1.761, "formation_energy_ev_per_atom": -2.287, "static_dielectric_constant": 7.617, "refractive_index": 1.771, "tauc_gap_ev": 5.552, "bulk_modulus_gpa": 109.067, "shear_modulus_gpa": 65.607, "electronic_dielectric_constant": 3.076, "hse06_gap_between_levels_at_gamma_ev": 4.427, "failures": [], "structure_from_the_learned_potential": {"cubic_cell_side_angstrom": 10.551, "positions_angstrom": {"Al": [[5.604, 8.625, 9.992], [9.24, 0.174, 5.83], [1.323, 4.831, 8.951], [8.576, 9.682, 3.148], [9.15, 3.96, 1.963], [9.669, 8.629, 7.541], [1.897, 9.792, 2.441], [5.088, 3.021, 4.946], [0.155, 8.509, 4.909], [9.909, 0.274, 9.19], [0.862, 4.65, 5.994], [3.881, 3.229, 9.936], [4.338, 4.921, 3.244], [6.715, 6.177, 1.099], [8.117, 1.221, 0.889], [6.219, 3.664, 0.823], [6.375, 10.362, 4.228], [3.956, 5.557, 6.38], [9.524, 3.275, 7.235]], "N": [[5.605, 3.808, 9.702], [2.239, 0.917, 3.253], [10.375, 5.314, 2.42], [6.924, 3.245, 4.941], [6.954, 8.703, 3.562], [2.684, 5.767, 3.248], [4.725, 5.812, 7.97], [7.134, 4.96, 7.312], [5.398, 10.493, 2.586], [5.058, 4.974, 5.029], [8.038, 0.561, 4.402], [3.225, 7.377, 5.787], [4.97, 10.502, 10.291], [3.993, 7.697, 9.793], [4.479, 1.918, 6.199], [4.332, 8.112, 3.715], [2.001, 6.378, 8.136], [5.451, 9.834, 5.68], [9.518, 7.973, 3.515], [7.673, 6.274, 5.258], [3.205, 2.047, 8.679], [9.039, 10.409, 7.632], [3.888, 2.111, 1.043]], "O": [[0.245, 4.294, 10.184], [0.831, 8.612, 6.796], [9.306, 2.557, 0.823], [8.884, 3.055, 8.793], [0.689, 3.809, 7.601], [6.615, 6.295, 9.872], [4.031, 3.116, 3.488], [6.517, 0.874, 7.624], [8.19, 0.642, 9.789], [0.315, 10.441, 4.897], [2.944, 4.818, 9.802], [1.485, 7.661, 0.063], [5.913, 7.948, 1.198], [7.726, 4.553, 1.096], [9.003, 2.912, 3.314], [3.18, 9.066, 1.506], [1.829, 1.682, 6.13], [9.128, 8.833, 5.752], [2.848, 9.944, 5.344], [9.551, 7.439, 0.801], [4.099, 10.263, 7.807], [1.6, 8.362, 3.698], [1.853, 3.481, 2.093], [0.342, 1.592, 9.599], [1.005, 3.946, 4.452], [10.2, 9.103, 9.436], [9.284, 2.09, 5.931], [5.42, 5.044, 1.859], [2.867, 4.085, 6.514], [7.878, 6.494, 2.538], [0.872, 6.422, 5.66], [2.398, 10.005, 9.722], [9.517, 4.76, 6.271], [0.49, 9.618, 1.424], [9.145, 6.987, 7.752], [6.521, 1.93, 1.226], [8.531, 10.338, 1.627], [6.897, 9.039, 8.871]], "Si": [[5.116, 0.873, 1.164], [7.502, 10.468, 8.464], [6.1, 5.155, 8.753], [8.279, 2.296, 4.573], [3.045, 2.453, 6.98], [4.104, 8.906, 5.277], [2.846, 7.276, 3.937], [0.125, 8.496, 0.322], [2.924, 2.298, 2.454], [2.81, 8.624, 10.538], [10.024, 2.916, 9.927], [8.461, 5.933, 6.791], [1.75, 7.276, 6.762], [6.69, 4.851, 5.58], [3.505, 6.278, 9.018], [5.467, 8.767, 2.567], [1.847, 0.601, 4.912], [1.299, 4.692, 3.061], [7.9, 7.377, 4.025], [9.561, 6.758, 2.264], [3.633, 0.415, 9.211], [5.144, 0.488, 6.835]]}}, "structure_relaxed_by_dft": {"cubic_cell_side_angstrom": 10.537, "positions_angstrom": {"Al": [[5.613, 8.587, 9.975], [9.232, 0.167, 5.817], [1.319, 4.828, 8.953], [8.578, 9.671, 3.143], [9.15, 3.956, 1.952], [9.647, 8.611, 7.542], [1.876, 9.782, 2.44], [5.068, 3.014, 4.927], [0.155, 8.478, 4.91], [9.9, 0.273, 9.18], [0.878, 4.654, 5.992], [3.88, 3.221, 9.925], [4.333, 4.917, 3.227], [6.715, 6.178, 1.1], [8.098, 1.217, 0.889], [6.231, 3.668, 0.813], [6.367, 10.362, 4.217], [3.96, 5.553, 6.362], [9.53, 3.262, 7.22]], "N": [[5.599, 3.801, 9.684], [2.215, 0.923, 3.245], [10.363, 5.313, 2.411], [6.907, 3.226, 4.938], [6.947, 8.703, 3.565], [2.681, 5.763, 3.23], [4.715, 5.807, 7.955], [7.121, 4.956, 7.305], [5.395, 10.489, 2.584], [5.055, 4.966, 5.009], [8.037, 0.563, 4.389], [3.226, 7.37, 5.787], [4.967, 10.482, 10.276], [3.987, 7.687, 9.791], [4.462, 1.912, 6.184], [4.34, 8.087, 3.714], [1.992, 6.37, 8.134], [5.46, 9.816, 5.679], [9.507, 7.965, 3.507], [7.671, 6.264, 5.257], [3.206, 2.04, 8.665], [9.029, 10.402, 7.62], [3.869, 2.101, 1.033]], "O": [[0.233, 4.299, 10.182], [0.828, 8.613, 6.798], [9.29, 2.543, 0.825], [8.876, 3.051, 8.774], [0.702, 3.803, 7.601], [6.594, 6.304, 9.856], [4.01, 3.109, 3.477], [6.504, 0.886, 7.618], [8.18, 0.642, 9.777], [0.313, 10.416, 4.896], [2.941, 4.809, 9.793], [1.477, 7.645, 0.075], [5.913, 7.939, 1.2], [7.737, 4.561, 1.074], [8.997, 2.925, 3.314], [3.17, 9.059, 1.519], [1.813, 1.682, 6.128], [9.109, 8.804, 5.75], [2.856, 9.94, 5.332], [9.514, 7.423, 0.793], [4.092, 10.241, 7.795], [1.596, 8.353, 3.695], [1.835, 3.478, 2.074], [0.351, 1.59, 9.592], [1.016, 3.945, 4.449], [10.179, 9.082, 9.416], [9.282, 2.083, 5.923], [5.429, 5.031, 1.856], [2.863, 4.089, 6.491], [7.858, 6.487, 2.547], [0.868, 6.437, 5.65], [2.388, 9.991, 9.714], [9.52, 4.753, 6.264], [0.472, 9.602, 1.42], [9.15, 6.963, 7.755], [6.509, 1.935, 1.224], [8.499, 10.311, 1.618], [6.895, 9.022, 8.847]], "Si": [[5.105, 0.874, 1.16], [7.495, 10.46, 8.449], [6.088, 5.149, 8.739], [8.273, 2.293, 4.569], [3.033, 2.452, 6.972], [4.109, 8.894, 5.274], [2.844, 7.269, 3.924], [0.11, 8.476, 0.319], [2.905, 2.294, 2.44], [2.806, 8.612, 10.535], [10.01, 2.914, 9.919], [8.453, 5.917, 6.791], [1.75, 7.279, 6.768], [6.685, 4.836, 5.568], [3.5, 6.271, 9.012], [5.461, 8.761, 2.568], [1.841, 0.605, 4.904], [1.296, 4.689, 3.052], [7.89, 7.381, 4.037], [9.54, 6.75, 2.263], [3.633, 0.409, 9.201], [5.134, 0.488, 6.825]]}}, "run_times": ["melt and quench on the learned potential PET-MAD-S 1.6 (with VASP's single points, to correct its pressure), 6 runs (97 to 102 atoms): 5,238 to 6,660 s each on 4 vCPUs (AMD EPYC, Intel Xeon).", "r²SCAN+rVV10 relaxation in VASP, 6 runs (97 to 102 atoms): 261 to 416 s each on 16 vCPUs (AMD EPYC, Intel Xeon).", "r²SCAN response to a field in VASP, 4 runs (97 to 102 atoms): 392 to 834 s each on 16 vCPUs (AMD EPYC, Intel Xeon).", "r²SCAN+rVV10 force constants in VASP, 4 runs (97 to 102 atoms): 314 to 1,457 s each on 16 vCPUs (AMD EPYC, Intel Xeon).", "r²SCAN+rVV10 elastic constants in VASP, 6 runs (97 to 102 atoms): 663 to 818 s each on 16 vCPUs (AMD EPYC).", "HSE06 levels in VASP, 4 runs (97 to 102 atoms): 78 to 121 s each on 16 vCPUs (AMD EPYC, Intel Xeon).", "r²SCAN optical spectrum in VASP, 4 runs (97 to 102 atoms): 323 to 601 s each on 16 vCPUs (AMD EPYC, Intel Xeon)."]}